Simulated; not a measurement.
{"formula": "Zr3Al", "space_group": "Pm-3m", "property": "the elastic constants, and the bulk, shear and Young's moduli", "method": {"name": "small strains, starting from the crystal as relaxed in AM05", "program": "VASP 6.6.1", "run_in": "AM05", "as_run": ["VASP strained the relaxed crystal, in AM05."], "in_general": "The cell is strained slightly along each independent direction, its atoms are relaxed, and the elastic constants are read from the stresses, in the ground state's own method and magnetic order. The moduli are Hill's means for a dense polycrystal at 0 K. They say how a perfect crystal gives at first, and nothing of when it yields or breaks. Our DFT code, VASP or ABINIT gives the forces and stresses, and our own scripts fit the constants to them. Outside our DFT code they also relax the atoms, and they correct VASP's stress for its cutoff."}, "notes": ["VASP strained the relaxed crystal, in AM05."], "structure": {"cell": {"a": 4.33}, "sites": [["Zr", "3c", 0, 0.5, 0.5], ["Al", "1a", 0, 0, 0]], "relaxed_in": "AM05", "starting_structure": "a calculated one from the Materials Project"}, "values": {"bulk_modulus_in_GPa": 106, "shear_modulus_in_GPa": 60, "Young's_modulus_in_GPa": 151}, "notes_on_the_results": {"notes": ["Elastic constants in GPa (atoms relaxed under strains of about 2%): C₁₁ = 157, C₁₂ = 81.1, C₄₄ = 81.4.", "A polycrystal, by Hill's mean: bulk modulus 106 GPa, shear modulus 59.8 GPa, Young's modulus 151 GPa, Poisson's ratio 0.26."]}, "run_times": {"this_calculation": ["The learned potential PET-OMat, finite-difference Hessian to precondition DFT's relaxation, 2 runs (4 atoms): 1 s each on 4 vCPUs (AMD EPYC).", "VASP, AM05 relaxation in a fixed cell for the elastic constants, 2 runs (4 atoms, 17×17×17 k-mesh, 1 step): 2.5 to 3.7 min each on 16 vCPUs.", "Together these used 98 vCPU-minutes."]}}